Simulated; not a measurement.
{"formula": "ErAgSn", "space_group": "P6_3mc", "property": "Seebeck coefficient against doping and temperature", "of": {"carriers": "electrons"}, "method": {"name": "Boltzmann equation at a constant relaxation time, on HSE06's bands without spin–orbit coupling, as our own script fitted them to its levels and r²SCAN's", "program": "Our DFT code and BoltzTraP2 26.3.1", "known_error": "In our tests on five undoped semimetals at 300 K, it had the wrong sign in two, and missed the measured coefficients by 8 to 79 μV/K, while it gave another, Fe₂VAl, a false gap of about 1 eV. In later tests with our DFT code on ScAs and WSi₂, whose bands overlap by over 1 eV, it had the right signs, and missed their small coefficients by up to 7 μV/K. Our only test on a doped crystal whose bands overlap by over 0.1 eV in r²SCAN was Cu₃SbSe₄, which is really a semiconductor, and there it missed measured coefficients by up to 370 μV/K. Those tests were with spin–orbit coupling."}, "notes": ["Each mass is that of one parabolic band with as many electrons and the same conductivity or Seebeck coefficient. Those are of the electrons alone, and count the undoped crystal's own among them.", "The values without an axis are for grains of all orientations side by side.", "While one sign of carrier conducts, the coefficient depends on how the relaxation time changes with energy, and not on its length. The second set of values has scattering in proportion to the density of states, which in doped crystals missed measurements by more, nearly always falling short, and sometimes had the wrong sign. Among undoped semimetals it had the measured sign in CoSi, NbP, NbAs, TaAs and ScAs, but on r²SCAN's bands not in Fe₂VAl.", "Doping only moves the Fermi level in the static crystal's bands, which is crude at 10²¹ per cm³. Phonon drag and polarons are left out, and whether the crystal can be so doped or so heated isn't calculated.", "The remaining notes are on the crystal's structure and ground state.", "Er is calculated as trivalent, with its 4f electrons held in the core, so their moment and levels are left out. Its PAW file is pslibrary's, regenerated with an added f projector that was set by agreement with VASP.", "The ground state's values with spin–orbit coupling are our DFT code's without it, plus the changes that VASP finds in r²SCAN, since our DFT code can't add it with our PAW files that hold 4f electrons in the core."], "caution": "Some of these results are doubtful; see the notes after them.", "values": {"net_doping_per_cm3": [1e+18, 1e+19, 1e+20, 1e+21], "seebeck_coefficient_microvolt_per_K": {"300 K": [-11, -11, -11, -12], "600 K": [-20, -20, -21, -22], "900 K": [-27, -27, -28, -32]}, "seebeck_coefficient_with_scattering_by_density_of_states_microvolt_per_K": {"300 K": [6, 5, 5, 5], "600 K": [14, 14, 13, 12], "900 K": [18, 18, 18, 19]}, "seebeck_coefficient_by_axis_microvolt_per_K": {"a": {"300 K": [-11, -11, -11, -11], "600 K": [-20, -21, -21, -20], "900 K": [-27, -27, -28, -28]}, "c": {"300 K": [-10, -11, -12, -16], "600 K": [-19, -19, -21, -33], "900 K": [-23, -24, -28, -49]}}, "conductivity_over_relaxation_time_1e18_per_ohm_m_s": {"300 K": [92, 92, 95, 120], "600 K": [92, 93, 95, 120], "900 K": [93, 93, 96, 120]}, "conductivity_over_relaxation_time_by_axis_1e18_per_ohm_m_s": {"a": {"300 K": [120, 120, 120, 150], "600 K": [120, 120, 120, 150], "900 K": [120, 120, 120, 150]}, "c": {"300 K": [43, 43, 45, 62], "600 K": [44, 44, 46, 62], "900 K": [46, 46, 47, 63]}}, "undoped_seebeck_coefficient_microvolt_per_K": {"300 K": -11, "600 K": -20, "900 K": -27}, "undoped_seebeck_coefficient_with_scattering_by_density_of_states_microvolt_per_K": {"300 K": 6, "600 K": 14, "900 K": 18}, "undoped_seebeck_coefficient_by_axis_microvolt_per_K": {"a": {"300 K": -11, "600 K": -20, "900 K": -27}, "c": {"300 K": -10, "600 K": -19, "900 K": -23}}, "undoped_conductivity_over_relaxation_time_1e18_per_ohm_m_s": {"300 K": 92, "600 K": 92, "900 K": 93}, "undoped_conductivity_over_relaxation_time_by_axis_1e18_per_ohm_m_s": {"a": {"300 K": 120, "600 K": 120, "900 K": 120}, "c": {"300 K": 43, "600 K": 44, "900 K": 46}}, "undoped_carriers_of_each_sign_per_cm3": {"300 K": 4.3e+20, "600 K": 4.5e+20, "900 K": 4.8e+20}, "fermi_level_above_the_conduction_band_bottom_eV": {"300 K": [0.22, 0.22, 0.24, 0.4], "600 K": [0.21, 0.22, 0.24, 0.4], "900 K": [0.2, 0.2, 0.22, 0.38]}, "conductivity_mass_in_electron_masses": {"300 K": [0.33, 0.33, 0.34, 0.43], "600 K": [0.35, 0.35, 0.36, 0.44], "900 K": [0.37, 0.37, 0.38, 0.46]}, "seebeck_mass_in_electron_masses": {"300 K": [0.86, 0.86, 0.86, 0.91], "600 K": [0.88, 0.88, 0.88, 0.93], "900 K": [0.9, 0.9, 0.9, 0.95]}, "highest_power_factor_over_relaxation_time_1e10_W_per_m_K2_s": {"300 K": 1.6, "600 K": 6.1, "900 K": 12}, "doping_at_that_power_factor_per_cm3": {"300 K": 1e+21, "600 K": 1e+21, "900 K": 1e+21}, "seebeck_coefficient_at_that_power_factor_microvolt_per_K": {"300 K": -12, "600 K": -22, "900 K": -32}, "overlap_of_these_bands_eV": 1.03}, "structure": {"cell": {"a": 4.673, "c": 7.358}, "sites": [["Er", "2a", 0, 0, 0], ["Ag", "2b", "1/3", "2/3", 0.1802], ["Sn", "2b", "1/3", "2/3", 0.7794]], "relaxed_in": "r²SCAN", "starting_structure": "a calculated one from the Materials Project"}, "ground_state": {"method": "r²SCAN", "program": "our DFT code", "energy_above_hull_meV_per_atom": 0, "magnetic_order_without_4f_moments": "none"}, "notes_on_the_results": {"notes": ["The bands are r²SCAN's, corrected by a fit to HSE06's own levels at 98 k-points. Near the edges the fit misses a point that is left out of it by about 20 meV, on average.", "The bands have an overlap of 1.03 eV, against an overlap of 0.93 eV in r²SCAN. A narrow gap or an overlap can change much with the method, and these results with it. The 4f electrons of Er are held in the core. That leaves out their moments, which would scatter the carriers, and their levels, which may lie in the gap and trap them.", "Within 0.3 eV of their bottom, the conduction bands have minima at M (3 valleys). Valleys with a barrier of under 15 meV between them count as one.", "These bands leave out spin–orbit coupling, which our DFT code can't give with the PAW files that we made to hold 4f in the core. It would change the coefficient wherever it splits or moves a band's edge. In VASP's r²SCAN, the bands have an overlap of 0.92 eV with it, and an overlap of 0.92 eV without.", "BoltzTraP2 interpolated the bands from 666 k-points that symmetry leaves distinct, and misses further points in and around the overlap by about 3 meV.", "If the real crystal has a gap, even HSE06 may leave it too narrow or closed, since the structure was relaxed without one, which can move the bonds that set it.", "The undoped crystal's own electrons and holes change the coefficient by 10 μV/K or more up to 10²¹ per cm³ at 300 K, up to 10²¹ at 600 K and up to 10²¹ at 900 K, and the second set's often at heavier doping and lower temperature too. Those values hang on the overlap, and on giving electrons and holes the same relaxation time.", "The undoped values hang on the overlap, and the coefficient above all on the assumption that electrons and holes have the same relaxation time. At 300, 600 and 900 K the two sets disagree even in its sign, so the bands alone don't settle it.", "The highest power factor is sought among the dopings of 10¹⁷ to 10²¹ per cm³ that give the coefficient the carriers' own sign, and leave the Fermi level within 0.5 eV of the overlap. At 300, 600 and 900 K it is still rising at one of those limits. At 300, 600 and 900 K its coefficient is under 100 μV/K in size, so the carriers' own conduction of heat would leave a poor thermoelectric.", "The remaining notes are on the crystal's structure and ground state.", "Learned potentials relaxed some other structures of this formula and put them higher, and DFT didn't calculate them, so one may still be lower."]}, "run_times": {"this_property": ["Our DFT code, r²SCAN single point with band energies, 7 runs (6 atoms, 486 k-points): from 9 s (bands at 10 k-points) to 24 s (bands at 246 k-points) on 4 vCPUs (AMD EPYC), summing to 1.9 min.", "Gaussian-process model of a hybrid's correction to the bands, 5 runs: 1 to 2 s each on 4 vCPUs (Intel Xeon), summing to 6 s.", "Our DFT code, HSE06 single point with band energies, 4 runs (6 atoms, 75 k-points, light settings): from 2.0 min (bands at 20 k-points) to 3.0 min (bands at 28 k-points) on 16 vCPUs (AMD EPYC), summing to 9.4 min.", "BoltzTraP2, band interpolation and Boltzmann transport (6 atoms, 11 bands, 666 irreducible k-points): 26 s on 4 vCPUs (Intel Xeon).", "BoltzTraP2, band interpolation and search for valleys (6 atoms, 11 bands, 666 irreducible k-points): 21 s on 4 vCPUs (Intel Xeon).", "Together these used 2.7 vCPU-hours."]}}